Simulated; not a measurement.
{"formula": "Mg3RhAg", "space_group": "Cmcm", "property": "electric field gradients and quadrupole couplings", "method": {"name": "r²SCAN", "program": "dft", "known_error": "In our tests on 74 crystals, 83 quadrupole couplings of various elements lay typically 10% from the measured ones, and within 25% four times in five, though small ones can be far off."}, "notes": ["The gradients are for atoms at rest. Vzz is the tensor's principal value of largest size. A coupling is the size of eQVzz/h, for the isotope's tabulated quadrupole moment Q (Stone, IAEA, INDC(NDS)-0833, 2021). A site's number counts its element's sites in the structure's order."], "caution": "Some of these results are doubtful; see the notes after them.", "structure": {"cell": {"a": 4.578, "b": 16.389, "c": 4.586}, "sites": [["Mg", "4c", 0, 0.0612, 0.25], ["Mg", "4c", 0, 0.2491, 0.25], ["Mg", "4c", 0, 0.4345, 0.25], ["Rh", "4c", 0, 0.8481, 0.25], ["Ag", "4c", 0, 0.6565, 0.25]], "relaxed_in": "r²SCAN", "starting_structure": "a calculated one from the Alexandria database"}, "values": {"sites": {"Mg1": {"Vzz_1e21_V_per_m2": -0.76, "asymmetry": 0.29, "Vzz_axis": "along c", "isotope": "25Mg", "quadrupole_coupling_size_MHz": 3.67, "highest_NQR_line_MHz": 1.08}, "Mg2": {"Vzz_1e21_V_per_m2": 0.2, "asymmetry": 0.06, "Vzz_axis": "along b (towards a neighbouring Mg)", "isotope": "25Mg", "quadrupole_coupling_size_MHz": 0.963, "highest_NQR_line_MHz": 0.289}, "Mg3": {"Vzz_1e21_V_per_m2": -1.04, "asymmetry": 0.44, "Vzz_axis": "along a", "isotope": "25Mg", "quadrupole_coupling_size_MHz": 5.0, "highest_NQR_line_MHz": 1.45}, "Rh": {"Vzz_1e21_V_per_m2": -2.01, "asymmetry": 0.25}, "Ag": {"Vzz_1e21_V_per_m2": 0.39, "asymmetry": 0.35}}}, "ground_state": {"method": "r²SCAN", "program": "dft", "energy_above_hull_meV_per_atom": 36, "magnetic_order": "none"}, "notes_on_the_results": {"notes": ["At Mg2, a coarser mesh of k-points changes the gradient by 5%.", "At Rh and Ag, a coarser mesh of k-points may change the gradient by up to a quarter, or by 0.04 × 10²¹ V/m² where it is small."]}, "run_times": {"this_property": ["r²SCAN single point with electric field gradients, 2 runs (10 atoms): 13 s (1,050 k-points) and 26 s (2,250 k-points) on 16 vCPUs (AMD EPYC)."]}}